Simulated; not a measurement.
{"series": "Ions by the loss of L from CoCpL (L neutral), in the gas", "what_changes": "the ligand L", "about": "These values are gathered from the members' own records, and the series may have further members that aren't given here. A pair of members is compared in the methods that have both. The methods disagree on it if two put it in opposite orders, each by more than any stated margin, and it's otherwise too close to tell if one is within that margin. Signs are counted likewise. A percentage is null where the mean size is within the margin. Agreement between methods doesn't show that they're right.", "quantities": [{"quantity": "the threshold at 0 K of dissociative ionisation, in eV", "methods_and_checks": ["A threshold is the least energy that an electron has to bring for the parts at rest, with no barrier or resonance calculated, and a negative one means that the step gives out energy. Single points in PySCF, in a triple-zeta basis with diffuse functions (quadruple zeta for CCSD(T)), on ωB97X-D3(BJ) structures, with a shared spin–orbit shift and, unless the value is vertical, zero-point energy. A member may never have been made. Each ion has the lowest form that any start reached. Other isomers weren't searched for, and may lie lower. The check that follows covers only the members that are marked as within it. On 16 measured thresholds of dissociative ionisation (of halomethanes, three hydrides and three carbonyls), ωB97M-V is off by a mean of 0.25 eV (2.1%), which passes the limit of 3% that was set beforehand, as do its trends."], "members": [{"member": "e⁻ + CoCp(chd) → CoCp⁺ + chd + 2 e⁻ (L = chd, 1,3-cyclohexadiene)", "note": "The double hybrid lies 0.63 eV outside the other functionals' range for this value. Either side may be wrong, as where one determinant describes a species badly.", "ωB97M-V": 8.94, "PBE0-D3(BJ)": 9.02, "r²SCAN-D4": 9.94, "B2GP-PLYP-D3(BJ)": 10.57}, {"member": "e⁻ + CoCp(C4H6) → CoCp⁺ + 1,3-C4H6 + 2 e⁻ (L = C4H6, butadiene)", "ωB97M-V": 8.89, "PBE0-D3(BJ)": 8.96, "r²SCAN-D4": 9.87, "B2GP-PLYP-D3(BJ)": 10.4}, {"member": "e⁻ + CoCp(C2H4) → CoCp⁺ + C2H4 + 2 e⁻ (L = C2H4, ethylene)", "note": "In the reference determinant of CCSD(T), CoCp(C2H4) is a mixture of spins (⟨S²⟩ is 2.24, against 2.00 for a pure triplet), which makes CCSD(T) and B2GP-PLYP-D3(BJ) less sure. ", "ωB97M-V": 8.43, "PBE0-D3(BJ)": 8.53, "r²SCAN-D4": 8.94, "B2GP-PLYP-D3(BJ)": 8.39, "CCSD(T)": 8.69}, {"member": "e⁻ + CoCp(vtms) → CoCp⁺ + SiMe3(vinyl) + 2 e⁻ (L = vtms, vinyltrimethylsilane)", "note": "In the reference determinant of B2GP-PLYP-D3(BJ), CoCp(vtms) is a mixture of spins (⟨S²⟩ is 2.50, against 2.00 for a pure triplet), which makes B2GP-PLYP-D3(BJ) less sure. ", "ωB97M-V": 8.6, "PBE0-D3(BJ)": 8.68, "r²SCAN-D4": 9.07, "B2GP-PLYP-D3(BJ)": 8.56}, {"member": "e⁻ + CoCp(C2Me2) → CoCp⁺ + MeC≡CMe + 2 e⁻ (L = C2Me2, 2-butyne)", "note": "The methods disagree on the spin of CoCp(C2Me2): the singlet is lower in r²SCAN-D4 and B2GP-PLYP-D3(BJ), by up to 0.30 eV. The relaxed CoCp(C2Me2) is taken as the triplet in every method. In the reference determinant of B2GP-PLYP-D3(BJ), CoCp(C2Me2) is a mixture of spins (⟨S²⟩ is 2.43, against 2.00 for a pure triplet), which makes B2GP-PLYP-D3(BJ) less sure.", "ωB97M-V": 8.64, "PBE0-D3(BJ)": 8.74, "r²SCAN-D4": 9.19, "B2GP-PLYP-D3(BJ)": 8.66}, {"member": "e⁻ + CoCp(CO) → CoCp⁺ + CO + 2 e⁻ (L = CO, carbonyl)", "note": "ωB97M-V is 0.42 eV from CCSD(T) for this value, so the main value is unsure. CCSD(T) is unsure, since its triples move it by 0.70 eV for this value.", "ωB97M-V": 8.48, "PBE0-D3(BJ)": 8.74, "r²SCAN-D4": 9.32, "B2GP-PLYP-D3(BJ)": 9.15, "CCSD(T)": 8.9}, {"member": "e⁻ + CoCp(N2) → CoCp⁺ + N2 + 2 e⁻ (L = N2, dinitrogen)", "note": "CCSD(T) is unsure, since its triples move it by 0.61 eV for this value.", "ωB97M-V": 7.61, "PBE0-D3(BJ)": 7.8, "r²SCAN-D4": 8.31, "B2GP-PLYP-D3(BJ)": 8.25, "CCSD(T)": 7.95}, {"member": "e⁻ + CoCp(CNMe) → CoCp⁺ + CNMe + 2 e⁻ (L = CNMe, methyl isocyanide)", "ωB97M-V": 8.57, "PBE0-D3(BJ)": 8.77, "r²SCAN-D4": 9.25, "B2GP-PLYP-D3(BJ)": 9.28}, {"member": "e⁻ + CoCp(PF3) → CoCp⁺ + PF3 + 2 e⁻ (L = PF3, trifluorophosphine)", "ωB97M-V": 8.4, "PBE0-D3(BJ)": 8.54, "r²SCAN-D4": 9.03, "B2GP-PLYP-D3(BJ)": 9.08}, {"member": "e⁻ + CoCp(PH3) → CoCp⁺ + PH3 + 2 e⁻ (L = PH3, phosphine)", "ωB97M-V": 8.16, "PBE0-D3(BJ)": 8.25, "r²SCAN-D4": 8.62, "B2GP-PLYP-D3(BJ)": 8.77, "CCSD(T)": 8.46}, {"member": "e⁻ + CoCp(PMe3) → CoCp⁺ + PMe3 + 2 e⁻ (L = PMe3, trimethylphosphine)", "ωB97M-V": 8.59, "PBE0-D3(BJ)": 8.66, "r²SCAN-D4": 9.03, "B2GP-PLYP-D3(BJ)": 9.21}, {"member": "e⁻ + CoCp(NH3) → CoCp⁺ + NH3 + 2 e⁻ (L = NH3, ammine)", "ωB97M-V": 8.02, "PBE0-D3(BJ)": 7.95, "r²SCAN-D4": 8.2, "B2GP-PLYP-D3(BJ)": 8.45, "CCSD(T)": 8.28}, {"member": "e⁻ + CoCp(NMe3) → CoCp⁺ + NMe3 + 2 e⁻ (L = NMe3, trimethylamine)", "ωB97M-V": 8.1, "PBE0-D3(BJ)": 8.01, "r²SCAN-D4": 8.3, "B2GP-PLYP-D3(BJ)": 8.57}, {"member": "e⁻ + CoCp(py) → CoCp⁺ + pyridine + 2 e⁻ (L = py, pyridine)", "ωB97M-V": 8.11, "PBE0-D3(BJ)": 8.14, "r²SCAN-D4": 8.54, "B2GP-PLYP-D3(BJ)": 8.64}, {"member": "e⁻ + CoCp(NCMe) → CoCp⁺ + MeCN + 2 e⁻ (L = NCMe, acetonitrile)", "note": "CoCp(NCMe) has 1 further Co–C contact at a bonding distance (1.94 Å). The methods disagree on the spin of CoCp(NCMe): the singlet is lower in B2GP-PLYP-D3(BJ), by up to 0.28 eV. The relaxed CoCp(NCMe) is taken as the triplet in every method. In the reference determinant of B2GP-PLYP-D3(BJ), CoCp(NCMe) is a mixture of spins (⟨S²⟩ is 2.48, against 2.00 for a pure triplet), which makes B2GP-PLYP-D3(BJ) less sure. Its own record has more doubts.", "ωB97M-V": 8.1, "PBE0-D3(BJ)": 8.21, "r²SCAN-D4": 8.7, "B2GP-PLYP-D3(BJ)": 7.98}, {"member": "e⁻ + CoCp(OH2) → CoCp⁺ + H2O + 2 e⁻ (L = OH2, aqua)", "ωB97M-V": 7.54, "PBE0-D3(BJ)": 7.45, "r²SCAN-D4": 7.68, "B2GP-PLYP-D3(BJ)": 7.91, "CCSD(T)": 7.76}, {"member": "e⁻ + CoCp(thf) → CoCp⁺ + THF + 2 e⁻ (L = thf, tetrahydrofuran)", "ωB97M-V": 7.79, "PBE0-D3(BJ)": 7.68, "r²SCAN-D4": 7.94, "B2GP-PLYP-D3(BJ)": 8.23}, {"member": "e⁻ + CoCp(SMe2) → CoCp⁺ + Me2S + 2 e⁻ (L = SMe2, dimethyl sulfide)", "ωB97M-V": 8.08, "PBE0-D3(BJ)": 8.1, "r²SCAN-D4": 8.44, "B2GP-PLYP-D3(BJ)": 8.59}], "agreement": {"margin": 0.05, "all methods": {"on_each_member's_sign": {"agree": 18, "disagree": 0}, "on_each_pair's_order": {"agree": 112, "disagree": 25, "too_close_to_tell": 16}}, "PBE0-D3(BJ) against ωB97M-V": {"on_each_member's_sign": {"agree": 18, "disagree": 0}, "on_each_pair's_order": {"agree": 131, "disagree": 3, "too_close_to_tell": 19}, "mean_difference": 0.0656, "mean_absolute_difference_as_percent_of_the_mean_size": 1.3, "mean_absolute_difference_in_changes_between_members_as_percent_of_their_mean_size": 25.3}, "r²SCAN-D4 against ωB97M-V": {"on_each_member's_sign": {"agree": 18, "disagree": 0}, "on_each_pair's_order": {"agree": 127, "disagree": 8, "too_close_to_tell": 18}, "mean_difference": 0.518, "mean_absolute_difference_as_percent_of_the_mean_size": 6.3, "mean_absolute_difference_in_changes_between_members_as_percent_of_their_mean_size": 65.2}, "B2GP-PLYP-D3(BJ) against ωB97M-V": {"on_each_member's_sign": {"agree": 18, "disagree": 0}, "on_each_pair's_order": {"agree": 118, "disagree": 16, "too_close_to_tell": 19}, "mean_difference": 0.536, "mean_absolute_difference_as_percent_of_the_mean_size": 6.7, "mean_absolute_difference_in_changes_between_members_as_percent_of_their_mean_size": 105.8}, "CCSD(T) against ωB97M-V": {"on_each_member's_sign": {"agree": 6, "disagree": 0}, "on_each_pair's_order": {"agree": 14, "disagree": 0, "too_close_to_tell": 1}, "mean_difference": 0.3, "mean_absolute_difference_as_percent_of_the_mean_size": 3.7, "mean_absolute_difference_in_changes_between_members_as_percent_of_their_mean_size": 17.5}}}, {"quantity": "the threshold at 0 K of dissociative attachment, with the electron on what remains, in eV", "methods_and_checks": ["A threshold is the least energy that an electron has to bring for the parts at rest, with no barrier or resonance calculated, and a negative one means that the step gives out energy. Single points in PySCF, in a triple-zeta basis with diffuse functions (quadruple zeta for CCSD(T)), on ωB97X-D3(BJ) structures, with a shared spin–orbit shift and, unless the value is vertical, zero-point energy. A member may never have been made. Each ion has the lowest form that any start reached. Other isomers weren't searched for, and may lie lower. Thresholds of attachment aren't checked against measurements."], "members": [{"member": "e⁻ + CoCp(chd) → CoCp⁻ + chd (L = chd, 1,3-cyclohexadiene)", "note": "CoCp⁻ keeps 1 imaginary mode, of up to 175i cm⁻¹, which pushing the atoms that way didn't remove.", "ωB97M-V": 1.55, "PBE0-D3(BJ)": 1.58, "r²SCAN-D4": 2.22, "B2GP-PLYP-D3(BJ)": 2.74}, {"member": "e⁻ + CoCp(C4H6) → CoCp⁻ + 1,3-C4H6 (L = C4H6, butadiene)", "note": "CoCp⁻ keeps 1 imaginary mode, of up to 175i cm⁻¹, which pushing the atoms that way didn't remove.", "ωB97M-V": 1.5, "PBE0-D3(BJ)": 1.52, "r²SCAN-D4": 2.14, "B2GP-PLYP-D3(BJ)": 2.57}, {"member": "e⁻ + CoCp(C2H4) → CoCp⁻ + C2H4 (L = C2H4, ethylene)", "note": "In the reference determinant of CCSD(T), CoCp(C2H4) is a mixture of spins (⟨S²⟩ is 2.24, against 2.00 for a pure triplet), which makes CCSD(T) and B2GP-PLYP-D3(BJ) less sure. Its own record has more doubts.", "ωB97M-V": 1.04, "PBE0-D3(BJ)": 1.09, "r²SCAN-D4": 1.22, "B2GP-PLYP-D3(BJ)": 0.56, "CCSD(T)": 1.04}, {"member": "e⁻ + CoCp(vtms) → CoCp⁻ + SiMe3(vinyl) (L = vtms, vinyltrimethylsilane)", "note": "In the reference determinant of B2GP-PLYP-D3(BJ), CoCp(vtms) is a mixture of spins (⟨S²⟩ is 2.50, against 2.00 for a pure triplet), which makes B2GP-PLYP-D3(BJ) less sure. Its own record has more doubts.", "ωB97M-V": 1.21, "PBE0-D3(BJ)": 1.23, "r²SCAN-D4": 1.35, "B2GP-PLYP-D3(BJ)": 0.72}, {"member": "e⁻ + CoCp(C2Me2) → CoCp⁻ + MeC≡CMe (L = C2Me2, 2-butyne)", "note": "The methods disagree on the spin of CoCp(C2Me2): the singlet is lower in r²SCAN-D4 and B2GP-PLYP-D3(BJ), by up to 0.30 eV. The relaxed CoCp(C2Me2) is taken as the triplet in every method. In the reference determinant of B2GP-PLYP-D3(BJ), CoCp(C2Me2) is a mixture of spins (⟨S²⟩ is 2.43, against 2.00 for a pure triplet), which makes B2GP-PLYP-D3(BJ) less sure. Its own record has more doubts.", "ωB97M-V": 1.25, "PBE0-D3(BJ)": 1.29, "r²SCAN-D4": 1.47, "B2GP-PLYP-D3(BJ)": 0.82}, {"member": "e⁻ + CoCp(CO) → CoCp⁻ + CO (L = CO, carbonyl)", "note": "CoCp⁻ keeps 1 imaginary mode, of up to 175i cm⁻¹, which pushing the atoms that way didn't remove.", "ωB97M-V": 1.09, "PBE0-D3(BJ)": 1.29, "r²SCAN-D4": 1.6, "B2GP-PLYP-D3(BJ)": 1.31, "CCSD(T)": 1.25}, {"member": "e⁻ + CoCp(N2) → CoCp⁻ + N2 (L = N2, dinitrogen)", "note": "CoCp⁻ keeps 1 imaginary mode, of up to 175i cm⁻¹, which pushing the atoms that way didn't remove.", "ωB97M-V": 0.22, "PBE0-D3(BJ)": 0.35, "r²SCAN-D4": 0.59, "B2GP-PLYP-D3(BJ)": 0.42, "CCSD(T)": 0.29}, {"member": "e⁻ + CoCp(CNMe) → CoCp⁻ + CNMe (L = CNMe, methyl isocyanide)", "note": "CoCp⁻ keeps 1 imaginary mode, of up to 175i cm⁻¹, which pushing the atoms that way didn't remove.", "ωB97M-V": 1.18, "PBE0-D3(BJ)": 1.32, "r²SCAN-D4": 1.53, "B2GP-PLYP-D3(BJ)": 1.45}, {"member": "e⁻ + CoCp(PF3) → CoCp⁻ + PF3 (L = PF3, trifluorophosphine)", "note": "CoCp⁻ keeps 1 imaginary mode, of up to 175i cm⁻¹, which pushing the atoms that way didn't remove.", "ωB97M-V": 1.02, "PBE0-D3(BJ)": 1.09, "r²SCAN-D4": 1.31, "B2GP-PLYP-D3(BJ)": 1.24}, {"member": "e⁻ + CoCp(PH3) → CoCp⁻ + PH3 (L = PH3, phosphine)", "note": "CoCp⁻ keeps 1 imaginary mode, of up to 175i cm⁻¹, which pushing the atoms that way didn't remove.", "ωB97M-V": 0.77, "PBE0-D3(BJ)": 0.8, "r²SCAN-D4": 0.9, "B2GP-PLYP-D3(BJ)": 0.93, "CCSD(T)": 0.81}, {"member": "e⁻ + CoCp(PMe3) → CoCp⁻ + PMe3 (L = PMe3, trimethylphosphine)", "note": "CoCp⁻ keeps 1 imaginary mode, of up to 175i cm⁻¹, which pushing the atoms that way didn't remove.", "ωB97M-V": 1.21, "PBE0-D3(BJ)": 1.22, "r²SCAN-D4": 1.3, "B2GP-PLYP-D3(BJ)": 1.37}, {"member": "e⁻ + CoCp(NH3) → CoCp⁻ + NH3 (L = NH3, ammine)", "note": "CoCp⁻ keeps 1 imaginary mode, of up to 175i cm⁻¹, which pushing the atoms that way didn't remove.", "ωB97M-V": 0.63, "PBE0-D3(BJ)": 0.51, "r²SCAN-D4": 0.48, "B2GP-PLYP-D3(BJ)": 0.61, "CCSD(T)": 0.63}, {"member": "e⁻ + CoCp(NMe3) → CoCp⁻ + NMe3 (L = NMe3, trimethylamine)", "note": "CoCp⁻ keeps 1 imaginary mode, of up to 175i cm⁻¹, which pushing the atoms that way didn't remove.", "ωB97M-V": 0.71, "PBE0-D3(BJ)": 0.57, "r²SCAN-D4": 0.58, "B2GP-PLYP-D3(BJ)": 0.74}, {"member": "e⁻ + CoCp(py) → CoCp⁻ + pyridine (L = py, pyridine)", "note": "CoCp⁻ keeps 1 imaginary mode, of up to 175i cm⁻¹, which pushing the atoms that way didn't remove.", "ωB97M-V": 0.72, "PBE0-D3(BJ)": 0.69, "r²SCAN-D4": 0.82, "B2GP-PLYP-D3(BJ)": 0.81}, {"member": "e⁻ + CoCp(NCMe) → CoCp⁻ + MeCN (L = NCMe, acetonitrile)", "note": "CoCp(NCMe) has 1 further Co–C contact at a bonding distance (1.94 Å). The methods disagree on the spin of CoCp(NCMe): the singlet is lower in B2GP-PLYP-D3(BJ), by up to 0.28 eV. The relaxed CoCp(NCMe) is taken as the triplet in every method. In the reference determinant of B2GP-PLYP-D3(BJ), CoCp(NCMe) is a mixture of spins (⟨S²⟩ is 2.48, against 2.00 for a pure triplet), which makes B2GP-PLYP-D3(BJ) less sure. Its own record has more doubts.", "ωB97M-V": 0.71, "PBE0-D3(BJ)": 0.76, "r²SCAN-D4": 0.98}, {"member": "e⁻ + CoCp(OH2) → CoCp⁻ + H2O (L = OH2, aqua)", "note": "CoCp⁻ keeps 1 imaginary mode, of up to 175i cm⁻¹, which pushing the atoms that way didn't remove.", "ωB97M-V": 0.15, "PBE0-D3(BJ)": 0.01, "r²SCAN-D4": -0.04, "B2GP-PLYP-D3(BJ)": 0.08, "CCSD(T)": 0.11}, {"member": "e⁻ + CoCp(thf) → CoCp⁻ + THF (L = thf, tetrahydrofuran)", "note": "CoCp⁻ keeps 1 imaginary mode, of up to 175i cm⁻¹, which pushing the atoms that way didn't remove.", "ωB97M-V": 0.4, "PBE0-D3(BJ)": 0.24, "r²SCAN-D4": 0.22, "B2GP-PLYP-D3(BJ)": 0.39}, {"member": "e⁻ + CoCp(SMe2) → CoCp⁻ + Me2S (L = SMe2, dimethyl sulfide)", "note": "CoCp⁻ keeps 1 imaginary mode, of up to 175i cm⁻¹, which pushing the atoms that way didn't remove.", "ωB97M-V": 0.69, "PBE0-D3(BJ)": 0.66, "r²SCAN-D4": 0.72, "B2GP-PLYP-D3(BJ)": 0.75}]}, {"quantity": "the threshold at 0 K of dissociative attachment, with the electron on what is lost, in eV", "methods_and_checks": ["A threshold is the least energy that an electron has to bring for the parts at rest, with no barrier or resonance calculated, and a negative one means that the step gives out energy. Single points in PySCF, in a triple-zeta basis with diffuse functions (quadruple zeta for CCSD(T)), on ωB97X-D3(BJ) structures, with a shared spin–orbit shift and, unless the value is vertical, zero-point energy. A member may never have been made. Each ion has the lowest form that any start reached. Other isomers weren't searched for, and may lie lower. Thresholds of attachment aren't checked against measurements."], "members": [{"member": "e⁻ + CoCp(CNMe) → CoCp + CNMe⁻ (as loosely held pieces) (L = CNMe, methyl isocyanide)", "note": "CNMe⁻ has 1 stretched or broken N–C bond (3.40 Å). Without the long bond, its pieces are CN (Hirshfeld charge -0.92) and CH3 (Hirshfeld charge -0.08). So this value isn't comparable with an intact ion's. ωB97M-V lies 0.33 eV outside the other functionals' range for this value, so the main value is unsure. In smaller compounds of transition metals where it did so, CCSD(T) usually lay towards the others.", "ωB97M-V": 2.07, "PBE0-D3(BJ)": 2.44, "r²SCAN-D4": 2.63, "B2GP-PLYP-D3(BJ)": 2.4}, {"member": "e⁻ + CoCp(PF3) → CoCp + PF3⁻ (L = PF3, trifluorophosphine)", "ωB97M-V": 2.03, "PBE0-D3(BJ)": 2.1, "r²SCAN-D4": 2.48, "B2GP-PLYP-D3(BJ)": 2.36}], "agreement": {"margin": 0.05, "all methods": {"on_each_member's_sign": {"agree": 2, "disagree": 0}, "on_each_pair's_order": {"agree": 0, "disagree": 0, "too_close_to_tell": 1}}, "PBE0-D3(BJ) against ωB97M-V": {"on_each_member's_sign": {"agree": 2, "disagree": 0}, "on_each_pair's_order": {"agree": 0, "disagree": 0, "too_close_to_tell": 1}, "mean_difference": 0.22, "mean_absolute_difference_as_percent_of_the_mean_size": 10.7, "mean_absolute_difference_in_changes_between_members_as_percent_of_their_mean_size": null}, "r²SCAN-D4 against ωB97M-V": {"on_each_member's_sign": {"agree": 2, "disagree": 0}, "on_each_pair's_order": {"agree": 0, "disagree": 0, "too_close_to_tell": 1}, "mean_difference": 0.505, "mean_absolute_difference_as_percent_of_the_mean_size": 24.6, "mean_absolute_difference_in_changes_between_members_as_percent_of_their_mean_size": null}, "B2GP-PLYP-D3(BJ) against ωB97M-V": {"on_each_member's_sign": {"agree": 2, "disagree": 0}, "on_each_pair's_order": {"agree": 0, "disagree": 0, "too_close_to_tell": 1}, "mean_difference": 0.33, "mean_absolute_difference_as_percent_of_the_mean_size": 16.1, "mean_absolute_difference_in_changes_between_members_as_percent_of_their_mean_size": null}}}]}